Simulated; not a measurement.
{"material": "P6₃/mmc Cr₂AlC(0001) on R-3m Sb(0001)", "family": "joints between two conductors", "design": {"substrate": "Sb", "film": "Cr2AlC", "fit": 1}, "method": "One abrupt interface between two stoichiometric slabs in vacuum, at 0 K, with the film strained to the substrate. Indices are on the axes of each space group's standard setting. Each crystal was relaxed beforehand in r²SCAN+rVV10 in VASP. The learned potential PET-MAD ranked its faces and endings, and with D3 chose the arrangement, and but for magnetic metals and some other magnets set the film's thinning and inner displacements and each slab's far face, which DFT holds as they are. r²SCAN+rVV10 in our DFT code (PAW, 480 eV, dipole correction) relaxed up to 6 Å on each side of the interface, and the same atoms of each slab alone, for up to three pairs of endings. The values are those of the pair with the highest work of separation less the cost of its two cuts, which is the potential's less what the bare slabs gain in DFT.", "check_against_measurements": {"summary": "The works were compared with published values for 30 pairs. The 6 pairs of solid elements, whose values rest on estimated surface energies, were 0.27 J/m² off (root mean square), but the 24 of a metal on a carbide, nitride or boride, mostly measured as liquid drops and then raised by 28% (the median by which the solid metals' calculated surface energies exceed their liquids' measured surface tensions), were 1.3 J/m² too high on average, and their differences hardly beat predicting none (1.15 against 1.26 J/m²). The work functions of 41 faces, nearly all of elements, were 0.31 eV off, and 0.11 eV too low on average. Works between other compounds, and the distance, are unchecked. About a fifth of the library was added after this comparison: most of its magnets, ordered alloys and semimetals, every crystal of over 24 atoms, and those with Pr, Nd or a noble gas.", "properties": {"work of separation": {"bar": "missed, with an error in a change of 1.18 J/m², against a bar of 0.45 and 1.44 for predicting no change", "least_change_taken_as_resolved": "1.45 J/m²"}, "contact potential": {"bar": "missed, with an error in a change of 0.41 eV, against a bar of 0.30 and 0.82 for predicting no change", "least_change_taken_as_resolved": "0.45 eV"}}}, "warnings": ["Cr₂AlC is taken to have no magnetic order, and so has no spin here, whether or not r²SCAN would give it a moment.", "Nothing tests how far the two crystals would react in time, or whether this interface could be grown. Other faces, endings or oxygen contents can give very different values."], "caution": "Some of these results are doubtful; see the notes after them.", "substrate": {"formula": "Sb", "space_group": "R-3m", "lattice_lengths_A": [4.33, 4.33, 11.337], "face": "(0001)", "cells_in_the_ending": 1, "outer_planes_before_relaxing": "Sb, Sb at 1.5 Å", "bare_work_function_eV": 4.28}, "film": {"formula": "Cr2AlC", "space_group": "P6_3/mmc", "lattice_lengths_A": [2.824, 2.824, 12.603], "face": "(0001)", "cells_in_the_ending": 1, "outer_planes_before_relaxing": "Cr, C at 1.1 Å, Cr at 2.1 Å", "on_the_relaxed_bare_face": "each element's outermost atom lies at a depth of 0.0 Å for Cr, 1.0 Å for C and 4.2 Å for Al", "note": "The lattice lengths are the unstrained crystal's, and the bare levels the strained film's.", "bare_work_function_eV": 4.71}, "fit": "7 cells of Cr₂AlC(0001) on 3 of Sb(0001), with [1-540] along [10-10], in 48.7 Å² and 80 atoms; the film is strained by +0.4% and +0.4% in the plane and −0.4% along its normal", "values": {"work_of_separation_J_per_m2": 2.03, "shortest_distance_across_A": 2.56, "contact_potential_eV": 0.43}, "standard_errors": {}, "definitions": {"work_of_separation_J_per_m2": "The energy to part the interface into two relaxed slabs, with the film still strained.", "shortest_distance_across_A": "The shortest distance between an atom of the substrate and one of the film.", "contact_potential_eV": "The film's work function less the substrate's, on the bare faces that join."}, "search": ["the learned potential PET-MAD, with D3's dispersion, relaxed 32 placings of 2 pairs of endings, and has a work of separation of 2.05 J/m² for this one", "Sb ends, before relaxing and in one cell of its face, in Sb, Sb at 1.5 Å", "Cr₂AlC ends, before relaxing and in one cell of its face, in Cr, C at 1.1 Å, Cr at 2.1 Å"], "other_endings": ["in the same DFT with Cr₂AlC ending in Al, Cr at 2.1 Å, which ranks 0.95 J/m² behind: contact potential +0.22 eV and work of separation 1.02 J/m², with a bare work function of 4.50 eV for Cr₂AlC and Al–Sb nearest across (its joined cell's furthest atom, of Sb, moved 0.33 Å)"], "bonding": "shortest distance across 2.56 Å (Cr–Sb, the film's atom first); contacts within 1.17 times their covalent radii and 0.7 Å of both atoms' shortest: Cr–Sb 18.5 per nm² at 2.56–3.24 Å", "structure": {"cell_A": [[0.0, 7.499, 0.0], [-6.494, -3.75, 0.0], [0.0, 0.0, 40.32]], "symbols": "Sb Sb Sb Sb Sb Sb Sb Sb Sb Sb Sb Sb Sb Sb Sb Sb Sb Sb Sb Sb Sb Sb Sb Sb Al Cr C Cr Al Cr C Cr Al Cr C Cr Al Cr C Cr Al Cr C Cr Al Cr C Cr Al Cr C Cr Al Cr C Cr Al Cr C Cr Al Cr C Cr Al Cr C Cr Al Cr C Cr Al Cr C Cr Al Cr C Cr", "substrate_atoms": 24, "positions_from_the_learned_potential_A": [[-4.33, 0.01, 7.34], [-2.16, 1.25, 8.84], [-4.32, 2.5, 11.16], [-2.16, 3.75, 12.65], [-2.16, 1.25, 14.91], [-4.27, 2.54, 16.47], [-4.33, 0.01, 18.54], [-2.13, 1.05, 20.16], [-6.49, -3.74, 7.34], [-4.33, -2.49, 8.84], [-6.49, -1.25, 11.16], [-4.33, -0.0, 12.65], [-4.33, 5.0, 14.91], [-0.07, 2.53, 16.47], [-0.0, 0.0, 18.36], [-4.58, -2.41, 20.16], [-2.16, 3.75, 7.34], [-6.49, 1.25, 8.84], [-2.16, -1.25, 11.16], [-0.0, 7.5, 12.65], [-6.49, 1.25, 14.91], [-2.16, 6.18, 16.46], [-2.17, 3.75, 18.51], [-6.3, 1.42, 20.16], [-4.66, -1.55, 32.98], [-6.2, -2.09, 30.81], [-5.89, -0.48, 29.76], [-4.65, -1.55, 28.68], [-6.19, -2.08, 26.59], [-4.65, -1.52, 24.48], [-5.88, -0.48, 23.37], [-6.19, -2.12, 22.36], [-0.02, 0.06, 32.98], [-1.56, -0.48, 30.81], [-1.25, 1.13, 29.76], [-0.02, 0.06, 28.68], [-1.57, -0.47, 26.59], [-0.01, 0.06, 24.51], [-1.25, 1.13, 23.45], [-1.54, -0.44, 22.37], [-3.73, 3.28, 32.98], [-5.27, 2.73, 30.81], [-4.97, 4.34, 29.76], [-3.73, 3.27, 28.68], [-5.27, 2.73, 26.59], [-3.73, 3.26, 24.49], [-4.97, 4.35, 23.45], [-5.31, 2.75, 22.36], [-1.88, 5.42, 32.98], [-3.42, 4.88, 30.81], [-3.11, -1.01, 29.76], [-1.87, 5.41, 28.68], [-3.42, 4.88, 26.58], [-1.88, 5.43, 24.49], [-3.11, -0.99, 23.37], [-3.43, 4.87, 22.42], [-5.59, 1.13, 32.98], [-0.64, 4.34, 30.81], [-0.33, 5.95, 29.76], [-5.58, 1.13, 28.68], [-0.63, 4.35, 26.58], [-5.57, 1.12, 24.48], [-0.32, 5.96, 23.45], [-0.64, 4.37, 22.42], [-2.8, 0.6, 32.98], [-4.35, 0.06, 30.81], [-4.04, 1.66, 29.76], [-2.8, 0.59, 28.68], [-4.35, 0.06, 26.58], [-2.82, 0.6, 24.48], [-4.05, 1.66, 23.37], [-4.34, 0.07, 22.28], [-0.95, 2.74, 32.98], [-2.49, 2.2, 30.81], [-2.18, 3.81, 29.76], [-0.94, 2.73, 28.68], [-2.49, 2.2, 26.58], [-0.92, 2.75, 24.49], [-2.18, 3.81, 23.45], [-2.47, 2.2, 22.42]], "relaxed_positions_A": [[-4.33, 0.01, 7.34], [-2.16, 1.25, 8.84], [-4.32, 2.5, 11.16], [-2.16, 3.75, 12.65], [-2.16, 1.25, 14.91], [-4.26, 2.55, 16.49], [-4.33, 0.02, 18.53], [-2.13, 0.96, 20.18], [-6.49, -3.74, 7.34], [-4.33, -2.49, 8.84], [-6.49, -1.25, 11.16], [-4.33, 0.0, 12.65], [-4.33, 5.0, 14.91], [-0.08, 2.54, 16.5], [0.0, 0.01, 18.4], [-4.65, -2.34, 20.19], [-2.16, 3.75, 7.34], [-6.49, 1.25, 8.84], [-2.16, -1.25, 11.16], [0.0, 7.5, 12.65], [-6.49, 1.25, 14.91], [-2.16, 6.17, 16.48], [-2.15, 3.75, 18.62], [-6.24, 1.45, 20.18], [-4.66, -1.55, 32.96], [-6.2, -2.09, 30.79], [-5.89, -0.48, 29.73], [-4.65, -1.55, 28.65], [-6.2, -2.08, 26.58], [-4.65, -1.54, 24.5], [-5.88, -0.48, 23.41], [-6.18, -2.1, 22.41], [-0.02, 0.06, 32.96], [-1.56, -0.48, 30.79], [-1.25, 1.13, 29.73], [-0.02, 0.05, 28.65], [-1.57, -0.48, 26.58], [-0.01, 0.06, 24.51], [-1.25, 1.13, 23.45], [-1.57, -0.46, 22.41], [-3.73, 3.27, 32.96], [-5.27, 2.73, 30.79], [-4.96, 4.34, 29.73], [-3.73, 3.27, 28.65], [-5.27, 2.73, 26.58], [-3.72, 3.26, 24.5], [-4.96, 4.34, 23.45], [-5.29, 2.72, 22.4], [-1.88, 5.42, 32.96], [-3.42, 4.88, 30.79], [-3.11, -1.02, 29.73], [-1.87, 5.41, 28.65], [-3.42, 4.88, 26.58], [-1.87, 5.41, 24.5], [-3.11, -1.01, 23.4], [-3.43, 4.88, 22.43], [-5.59, 1.13, 32.96], [-0.63, 4.34, 30.79], [-0.33, 5.95, 29.73], [-5.58, 1.13, 28.65], [-0.63, 4.34, 26.58], [-5.57, 1.12, 24.5], [-0.32, 5.95, 23.44], [-0.62, 4.36, 22.43], [-2.8, 0.6, 32.96], [-4.35, 0.06, 30.79], [-4.04, 1.66, 29.73], [-2.8, 0.59, 28.65], [-4.34, 0.06, 26.58], [-2.81, 0.59, 24.5], [-4.04, 1.66, 23.4], [-4.34, 0.06, 22.35], [-0.95, 2.74, 32.96], [-2.49, 2.2, 30.79], [-2.18, 3.81, 29.73], [-0.94, 2.73, 28.65], [-2.49, 2.2, 26.58], [-0.94, 2.74, 24.5], [-2.18, 3.8, 23.41], [-2.48, 2.18, 22.42]], "largest_force_eV_per_A": 0.038}, "notes_on_the_results": {"warnings": ["Sb has few states at its Fermi level, which its faces, strain or doping can therefore move, and it's calculated without spin–orbit coupling."]}, "run_times": ["structure search with the learned potential PET-MAD and D3 (80 atoms): 131 s on 16 vCPUs (AMD EPYC).", "r²SCAN+rVV10 relaxation of a slab in our DFT code, 5 runs (24 to 80 atoms): 60 to 292 s each on 16 vCPUs (AMD EPYC).", "r²SCAN+rVV10 single point of a slab in our DFT code, 5 runs (24 to 80 atoms): 84 to 522 s each on 16 vCPUs (AMD EPYC, Intel Xeon)."]}